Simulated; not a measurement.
{"formula": "C8H21NO3Se", "space_group": "P-1", "property": "refractive index and optical absorption", "method": {"name": "r²SCAN+rVV10 by independent particles, moved to HSE06's gap, without excitons, local fields, phonons or spin–orbit coupling", "program": "dft", "known_error": "In our tests on three crystals of molecules or rare-gas atoms the refractive index was 6 to 9% too high, partly because their relaxed cells are denser than the measured ones."}, "notes": ["The onsets rest on HSE06's gap, which is too narrow in such crystals, and leave out excitons, which lower a real edge and so take back much of that error, or reverse it. In our two tests, that gap lay 0.3 and 0.4 eV above the measured edge of absorption.", "Coordinates of k are in the reciprocal axes of the conventional cell.", "The remaining notes are on the crystal's structure and ground state.", "In a crystal of molecules, the gap in r²SCAN+rVV10 was typically 35 to 45% narrower than by G₀W₀ in our tests."], "values": {"refractive_index_at_long_wavelengths": 1.62, "electronic_permittivity": 2.63, "refractive_index_at_589_nm": 1.64, "refractive_index_at_589_nm_by_polarisation": {"at 34° from b": 1.6, "at 46° from a": 1.64, "at 37° from c": 1.67}, "birefringence_at_long_wavelengths": 0.069, "birefringence_at_589_nm": 0.073, "abbe_number": 56, "onset_of_direct_absorption_at_1_per_μm_eV": 6.09, "onset_above_band_gap_eV": 0.01, "onset_of_direct_absorption_at_10_per_μm_eV": 6.1, "direct_absorption_at_589_nm_per_μm": 0, "efficiency_of_an_ideal_solar_cell_0.5_μm_thick_by_direct_absorption_percent": 0.0}, "structure": {"cell": {"a": 7.646, "b": 8.821, "c": 8.913, "alpha": 81.64, "beta": 65.91, "gamma": 77.74}, "sites": [["C", "2i", 0.0391, 0.353, 0.3279], ["C", "2i", 0.1174, 0.6919, 0.7107], ["C", "2i", 0.2121, 0.0872, 0.3487], ["C", "2i", 0.31, 0.2341, 0.0786], ["C", "2i", 0.2983, 0.3866, 0.9776], ["C", "2i", 0.3348, 0.3219, 0.4785], ["C", "2i", 0.3784, 0.3178, 0.2975], ["C", "2i", 0.4013, 0.9755, 0.3151], ["H", "2i", 0.0055, 0.6517, 0.5388], ["H", "2i", 0.0668, 0.4699, 0.2774], ["H", "2i", 0.077, 0.6996, 0.8418], ["H", "2i", 0.1595, 0.8018, 0.6477], ["H", "2i", 0.1193, 0.0433, 0.3055], ["H", "2i", 0.1579, -0.0127, 0.8402], ["H", "2i", 0.1349, 0.1043, 0.4799], ["H", "2i", 0.1496, 0.4391, -0.0062], ["H", "2i", 0.196, 0.3944, 0.5425], ["H", "2i", 0.2288, 0.1553, 0.0605], ["H", "2i", 0.2446, 0.6008, 0.6688], ["H", "2i", 0.3341, 0.2073, 0.543], ["H", "2i", 0.3796, 0.3619, 0.8483], ["H", "2i", 0.3641, 0.8613, 0.3672], ["H", "2i", 0.3729, 0.4358, 0.2405], ["H", "2i", 0.3646, 0.4721, 1.0037], ["H", "2i", 0.4485, 0.3721, 0.4879], ["H", "2i", 0.4614, 0.1773, 0.0422], ["H", "2i", 0.4879, 0.9653, 0.184], ["H", "2i", 0.491, 0.0069, 0.3705], ["H", "2i", 0.4791, 0.7502, 0.7674], ["O", "2i", 0.1108, 0.0521, 0.7572], ["O", "2i", 0.1627, 0.7173, 0.2683], ["O", "2i", 0.2289, 0.8913, 0.9843], ["N", "2i", 0.2344, 0.2481, 0.2631], ["Se", "2i", 0.069, 0.7904, 0.1309]], "relaxed_in": "r²SCAN+rVV10", "starting_structure": "a measured one from the Crystallography Open Database"}, "ground_state": {"method": "r²SCAN+rVV10", "program": "dft", "energy_above_hull_meV_per_atom": 151, "magnetic_order": "none"}, "notes_on_the_results": {"notes": ["Every transition is moved up by 1.06 eV, which makes the least direct gap 6.09 eV, as in HSE06. That is also its band gap, to within 0.02 eV.", "The transition across r²SCAN+rVV10's least direct gap, at the zone-boundary point k = (0.5, 0.5, 0), is weak: its Kane energy 2|p|²/m is 0.51 eV, as a mean over polarisations. The first transition at that point whose mean Kane energy is 1 eV or more lies 1.10 eV higher. But absorption is strong just above that gap, so the transition across the least direct gap doesn't describe the edge.", "Some polarisation reaches 1 per μm at 6.09 eV, and at 6.71 eV all of them do, a spread of 0.62 eV. The first polarisation lies at 36° from a and the last at 47° from a, 11° apart. In between, the strongest absorption falls back to 0.16 per μm, at 6.30 eV.", "Up to 13 eV, the mean ε₂, smoothed by 0.1 eV, has peaks of 0.80 at 6.6 eV, 1.5 at 7.2 eV and 1.1 at 7.7 eV.", "The remaining notes are on the crystal's structure and ground state.", "Its volume ends 6% smaller than in the measured structure from which it began. The calculation leaves out thermal and zero-point expansion."]}, "run_times": {"this_property": ["HSE06 single point with band energies (68 atoms, 12 k-points, bands at 8 k-points): 57 s on 16 vCPUs (Intel Xeon).", "r²SCAN+rVV10 single point with independent-particle optics (68 atoms, 36 k-points, 236 bands, k·p interpolation between the k-points): 39 s on 16 vCPUs (AMD EPYC).", "r²SCAN+rVV10 single point with independent-particle optics (68 atoms, 36 k-points, 1 k-point for the optics, 102 empty bands): 24 s on 16 vCPUs (AMD EPYC).", "Together these used 32 vCPU-minutes."]}}